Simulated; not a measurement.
{"formula": "ZnTe", "space_group": "Pmmn", "property": "relaxed structure and formation energy", "method": {"name": "r²SCAN+rVV10", "program": "dft"}, "notes": ["A learned potential took the relaxation's first steps, and DFT finished it. No distortion of lower symmetry was looked for, except any that an order of spins or orbitals brings, so the crystal may be unstable against one.", "The values with spin–orbit coupling rest on a further run, with no atom moved. All the others leave it out.", "The hull is built from a list of measured and predicted phases of these elements, in the same method. Most of those were relaxed by a learned potential and then loosely by DFT, which in a few left the potential's cell as it was.", "A label such as Zn1 counts that element's sites, in the structure's order.", "The formation energy is relative to hcp Zn and trigonal Te.", "The gap in r²SCAN+rVV10 is typically 20 to 30% too narrow, by our tests.", "With spin–orbit coupling a gap in r²SCAN+rVV10 is usually too narrow, so it needn't be nearer the real one than the gap without."], "values": {"formation_energy_eV_per_atom": -0.426, "energy_above_hull_meV_per_atom": 108, "cohesive_energy_eV_per_atom": 2.52, "band_gap_eV": 1.65, "gap_is_direct": false, "least_direct_gap_eV": 1.81, "density_g_per_cm3": 5.35, "volume_Å3_per_atom": 29.96, "magnetic_order": "none", "formation_energy_with_spin_orbit_eV_per_atom": -0.417, "band_gap_with_spin_orbit_eV": 1.46, "least_direct_gap_with_spin_orbit_eV": 1.62, "dimensions_of_bonding": 3, "is_polar": false, "nearest_neighbours_Å": {"Zn–Te": 2.6}, "neighbours": {"Zn1": "4 Te (2 at 2.61 and 2 at 2.65 Å) [ZnTe₄ tetrahedron]", "Zn2": "4 Te (1 at 2.60, 2 at 2.63 and 1 at 2.79 Å) [ZnTe₄ tetrahedron, angles 97 to 117°]", "Te1": "4 Zn (2 at 2.60 and 2 at 2.61 Å)", "Te2": "4 Zn (2 at 2.63, 1 at 2.65 and 1 at 2.79 Å)"}, "shortest_distances_of_other_pairs_Å": {"Zn–Zn": 3.6}, "lowest_mixture_of_other_formulas": [{"formula": "ZnTe2", "space_group": "Pa-3", "share_of_atoms": 0.75, "formation_energy_eV_per_atom": -0.228, "structure_is_by_analogy": true}, {"formula": "Zn", "share_of_atoms": 0.25}], "energy_above_that_mixture_meV_per_atom": -255}, "measured": ["Measured on ZnTe (phase not stated): band gap 2.26 eV (300 K, direct; zincblende and wurtzite not distinguished).", "Measured on ZnTe (F-43m): band gap 2.26 eV.", "Measured on ZnTe (F-43m): band gap 2.3 eV (bulk).", "Measured on ZnTe (F-43m): band gap 2.2 eV (approximate).", "Measured on ZnTe (F-43m): band gap 2.26 eV (298 K).", "Measured on ZnTe (F-43m): cohesive energy 106.3 kcal/mol, or 2.305 eV per atom.", "Measured on ZnTe (F-43m): cohesive energy 2.25 eV per atom (298 K).", "Measured on ZnTe (F-43m): cohesive energy 2.4 eV per atom.", "Measured on ZnTe (F-43m): density 5.51 g/cm³ (300 K).", "Measured on ZnTe (sphalerite type, F-43m): density 5.641 g/cm³ (298 K, X-ray diffraction).", "Measured on ZnTe (F-43m): density 5.54 g/cm³ (286 K).", "Measured on ZnTe (F-43m): formation enthalpy -120 kJ/mol (298 K, thermochemical tables).", "Measured on ZnTe (F-43m): formation enthalpy -119 kJ/mol, or -0.618 eV per atom (at 298 K).", "Measured on ZnTe (F-43m): formation enthalpy -119.3 kJ/mol (298 K).", "Measured on ZnTe (F-43m): volume 28.22 Å³/atom (diffraction).", "Measured on ZnTe (F-43m): volume 28.08 Å³/atom (diffraction)."], "structure": {"origin_choice": 2, "cell": {"a": 4.28, "b": 13.344, "c": 6.295}, "sites": [["Zn", "2a", 0.25, 0.25, 0.058], ["Zn", "4e", 0.25, 0.6069, 0.458], ["Te", "2b", 0.25, 0.75, 0.1785], ["Te", "4e", 0.25, 0.0889, 0.3031]], "relaxed_in": "r²SCAN+rVV10", "before_relaxation": {"source": "a calculated one from the Alexandria database", "space_group": "Pmmn", "origin_choice": 2, "cell": {"a": 4.365, "b": 13.477, "c": 6.561}, "sites": [["Zn", "2a", 0.25, 0.25, 0.0779], ["Zn", "4e", 0.25, 0.6064, 0.4292], ["Te", "2b", 0.25, 0.75, 0.1537], ["Te", "4e", 0.25, 0.0952, 0.3362]]}}, "notes_on_the_results": {"notes": ["Through its 4 Te, Zn1 shares corners with 12 Zn (Zn–Te–Zn 105 to 165°). Through its 4 Te, Zn2 shares edges with 2 Zn, and corners with 8 Zn (Zn–Te–Zn 95 to 165°).", "The crystal lies 108 meV per atom above another structure of this formula, a measured one (COD 1540181) in space group F-43m. That structure has a formation energy of −0.534 eV per atom and 28.1 Å³ per atom, and is listed with 2 atoms in its primitive cell. On its own mesh of k-points, that structure's gap is 1.9 eV in r²SCAN+rVV10.", "No moments survive from a start with parallel spins.", "The band gap is indirect, from Γ to the zone-boundary point k = (0, 0.5, 0.5). The least direct gap lies at Γ. Here k is in the reciprocal axes of the conventional cell."], "on_the_method": {"known_error": "On compounds with a large volume per atom in our tests, it missed measured formation enthalpies by 0.06 eV per atom and volumes by 1.7% on average. Its competing phases and elements may have used any of our builds. Put on one zero, their energies agreed within 0.13 meV per atom in nine of ten, but about one magnetic run in fifty ended in another state."}}, "run_times": {"relaxation_and_ground_state": ["The learned potential PET-MAD, first guess at the structure, which DFT may not use (12 atoms): 15 s on 4 vCPUs (AMD EPYC).", "r²SCAN+rVV10 single point, 3 runs (12 atoms): from 8 s (24 k-points) to 20 s (112 k-points) on 4 vCPUs (AMD EPYC), summing to 46 s.", "r²SCAN+rVV10 relaxation (12 atoms, 24 k-points, 7 steps): 27 s on 4 vCPUs (AMD EPYC).", "r²SCAN+rVV10 single point with band energies (12 atoms, 24 k-points, bands at 57 k-points): 10 s on 16 vCPUs (AMD EPYC).", "r²SCAN+rVV10 single point with band energies (12 atoms, 24 k-points, bands at 15 k-points): 19 s on 4 vCPUs (AMD EPYC).", "r²SCAN+rVV10+SOC single point with band energies, 2 runs (12 atoms, 24 k-points): 11 s (with a search for the band edges over many further k-points) and 14 s (bands at 11 k-points) on 16 vCPUs (AMD EPYC).", "Together these used 16 vCPU-minutes."]}}